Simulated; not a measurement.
{"material": "amorphous SiO₂/largely crystalline HfO₂ with an oxide layer of 75% B and 25% P", "family": "dipole layers between amorphous silica and largely crystalline hafnia", "design": {"dopant": "P", "codopant": "B", "share": 75}, "added_cations_1e14_per_cm2": {"B": 5.44, "P": 1.81}, "method": "Learned potentials made this structure. NEP89 quenched the two films, and PET-MAD relaxed them, and then, with every mass set to 25 u, melted the middle of the stack at 5000 K, held it at 3200 K for 4.5 ps, cooled it to 1400 K in 9 ps and then to 100 K, and relaxed it. r²SCAN at 500 eV (PAW, Γ point, dipole correction) then relaxed it for up to 12 steps, towards 0.12 eV/Å. Atoms tagged 0 stayed where the potentials put them, and those tagged 2 moved as one body. The undoped stacks' and crystalline oxides' values were calculated beforehand in the DFT code, with the same PAW files. A threshold shift is the vacuum step of a blank, which is the same stack with a layer of HfO₂, less this stack's. In trials with P alone, no chain of bonds joined the silica to the hafnia in 3 of 16 cells. The shift of such a cell is that of two separate faces with the oxide between them, and not of a bonded gate stack.", "check_against_measurements": "This method missed its check: for six elements, differences between mean shifts were 0.32 V off, where 0.25 was allowed and predicting no change gives 0.44. That supports a large change's direction, and not its size. The other quantities are unchecked. No measured shift was compared for B. No measured shift was compared for P.", "limits": "There is no silicon channel, gate metal or fixed charge, and the layer was put at the interface by hand. The potentials have no explicit long-range electrostatics. PET-MAD's energies favour large dipoles more than r²SCAN's do, so it probably exaggerates differences between layers. The slab's free faces can set its gap. The melt's height is fixed by an assumed volume for each oxide, which the added thickness mostly repeats.", "note": "This is one small glass. Its step scatters from glass to glass by 0.6 to 1.2 V, depending on the layer, so only the mean of many is a prediction. A state's shares are as the DFT code divides it among the atoms, and another division would give other shares.", "zero_of_the_shifts": "The blank only adds HfO₂ to HfO₂, which should shift nothing, yet its vacuum step lies 0.26 ± 0.05 V from that of the stack with no layer, for an unknown cause. So the zero of these shifts is unsure by about that much, and those from the blank were mostly more negative than the measured ones.", "threshold_shift_of_all_cells_V": {"mean": -0.31, "standard_error": 0.099, "cells": 124, "mean_from_the_stack_with_no_layer": -0.061}, "r2SCAN": {"vacuum_step_hafnia_less_silica_eV": -1.532, "slab_gap_eV": 4.336, "highest_filled_state_shares": {"Si": 0.0, "O": 0.95, "Hf": 0.05, "B": 0.0, "P": 0.0}, "lowest_empty_state_shares": {"Si": 0.0, "O": 0.39, "Hf": 0.6, "B": 0.01, "P": 0.0}, "threshold_shift_V": 0.139, "largest_force_left_eV_per_angstrom": 0.117, "dopants": {"B": {"effective_coordination_number": 2.98, "oxygen_bond_angstrom": 1.364, "share_of_its_oxygens_on_Si": 0.25, "share_of_its_oxygens_on_Hf": 0.5}, "P": {"effective_coordination_number": 3.99, "oxygen_bond_angstrom": 1.536, "share_of_its_oxygens_on_Si": 0.0, "share_of_its_oxygens_on_Hf": 0.75}}, "Si_O_Si_bridges": 45, "oxygens_on_one_Si": 6, "O_O_bonds": 0}, "structure_from_the_learned_potentials": {"cell_angstrom": [10.5, 10.5, 29.0], "elements": "Si O O O O O O O O O Si Si O Si O O O O O Si O O Si Si Si O O Si O O O O O Si Si Si Si O O O Si O Si O O Si O Si O O O O O O O Si Si O O Si O Si Si O O Si O O O O O Si Hf Hf O Hf Hf O O O Hf O Hf O O O O O O O O O O O Hf Hf O O O O O O O O O O O Hf O O O Hf O Hf Hf O Hf O O Hf O Hf Hf O O Hf O O Hf O O Hf Hf O Hf O O O Hf O Hf O O Hf O B O O O B O O O O O O P O B P B B O O B O", "tags": "0100100000001111101000011001101000111101010101101010101100100110000111101112121222122222222111221122211212211212121112121222111221112121111212211111111111111111111111", "positions_angstrom": [[1.001, 0.464, 6.261], [0.551, 9.392, 10.145], [0.733, 9.462, 5.634], [10.414, 1.648, 5.919], [4.279, 10.002, 16.381], [9.079, 9.995, 8.598], [3.467, 5.588, 7.473], [7.79, 6.24, 5.273], [2.524, 7.428, 5.648], [0.857, 7.606, 7.586], [3.625, 1.691, 6.724], [9.263, 5.832, 5.855], [5.767, 6.361, 13.637], [4.767, 0.495, 12.067], [3.938, 3.668, 12.274], [7.242, 5.149, 12.275], [5.307, 9.418, 12.023], [1.061, 4.887, 7.822], [8.48, 0.715, 11.949], [0.24, 6.236, 8.215], [2.949, 3.075, 7.211], [9.174, 3.035, 7.952], [0.988, 7.881, 5.983], [8.558, 4.718, 11.468], [2.608, 3.778, 11.315], [4.939, 6.402, 5.324], [7.831, 2.153, 5.895], [8.991, 1.877, 10.984], [0.37, 6.388, 9.795], [4.55, 7.909, 7.405], [4.75, 1.153, 10.556], [6.599, 3.22, 7.952], [0.977, 0.293, 7.866], [2.572, 4.368, 8.085], [4.781, 2.963, 13.536], [0.002, 0.042, 9.145], [0.632, 6.216, 11.381], [7.266, 9.073, 10.435], [10.41, 6.859, 5.263], [5.532, 1.591, 12.999], [3.802, 6.824, 6.44], [7.754, 2.194, 10.008], [9.294, 2.764, 6.329], [8.18, 4.703, 9.856], [5.089, 1.95, 6.057], [5.692, 8.629, 10.61], [2.83, 3.987, 9.684], [7.906, 3.385, 8.93], [9.246, 3.261, 11.795], [3.947, 0.714, 7.958], [3.304, 0.488, 12.737], [9.305, 6.053, 7.48], [10.241, 1.365, 10.07], [6.349, 5.993, 7.435], [1.758, 5.114, 11.743], [1.864, 1.22, 12.826], [7.565, 9.588, 8.928], [6.233, 4.165, 5.498], [1.058, 7.662, 12.005], [6.339, 5.727, 5.828], [6.504, 0.295, 8.703], [4.941, 0.339, 9.154], [0.397, 9.119, 11.736], [2.498, 0.951, 5.813], [7.126, 8.416, 7.91], [6.422, 2.822, 6.365], [9.533, 4.225, 5.603], [9.674, 5.789, 11.922], [5.694, 7.168, 9.808], [1.79, 2.412, 11.694], [4.605, 9.328, 9.608], [5.906, 7.376, 8.14], [1.892, 3.039, 19.428], [9.101, 2.859, 19.664], [4.643, 8.032, 14.828], [8.795, 6.961, 23.308], [3.72, 0.209, 18.281], [1.791, 8.215, 21.724], [2.155, 9.565, 18.844], [1.794, 0.24, 21.919], [3.544, 9.627, 22.208], [5.294, 8.215, 21.726], [5.179, 7.115, 19.695], [0.047, 5.811, 23.732], [3.544, 3.004, 23.679], [8.794, 5.488, 21.922], [0.044, 8.251, 23.681], [5.292, 2.964, 21.723], [7.04, 3.003, 23.678], [7.043, 8.253, 23.684], [3.545, 0.564, 23.732], [3.017, 3.694, 17.709], [3.403, 4.213, 20.183], [3.906, 2.696, 14.87], [3.544, 4.376, 22.208], [0.044, 9.626, 22.21], [10.115, 8.518, 17.96], [1.619, 6.69, 17.649], [0.044, 3.002, 23.677], [7.043, 0.564, 23.737], [1.794, 2.966, 21.723], [4.939, 9.166, 19.341], [8.742, 1.037, 18.734], [3.545, 5.813, 23.735], [10.179, 0.299, 16.4], [8.793, 8.215, 21.726], [5.296, 0.239, 21.918], [2.227, 2.6, 15.936], [3.233, 6.981, 19.92], [5.293, 5.49, 21.919], [5.977, 3.992, 13.892], [7.043, 9.626, 22.212], [8.607, 3.298, 17.556], [1.795, 6.96, 23.306], [5.15, 3.479, 19.302], [3.725, 1.774, 19.486], [7.318, 1.606, 17.406], [8.793, 0.239, 21.923], [0.475, 1.587, 19.786], [5.294, 1.711, 23.306], [4.968, 5.429, 18.505], [8.794, 1.711, 23.308], [5.293, 6.961, 23.308], [7.042, 5.814, 23.732], [5.75, 2.748, 17.563], [0.303, 0.151, 18.45], [6.014, 0.444, 18.494], [0.044, 0.563, 23.733], [1.795, 1.712, 23.306], [7.17, 6.968, 19.457], [10.438, 9.443, 20.137], [1.456, 7.721, 19.572], [7.042, 4.376, 22.208], [0.13, 4.084, 20.036], [0.045, 4.376, 22.207], [7.219, 9.557, 20.062], [7.121, 3.66, 19.96], [7.697, 0.128, 16.07], [8.864, 7.978, 19.657], [1.797, 5.49, 21.916], [0.536, 7.84, 16.275], [3.54, 8.254, 23.678], [8.793, 2.965, 21.724], [3.337, 5.612, 17.178], [2.115, 1.111, 17.396], [6.327, 5.151, 13.278], [9.397, 9.083, 12.399], [1.457, 1.77, 14.283], [9.869, 4.186, 15.755], [4.88, 6.641, 14.64], [9.31, 8.691, 15.411], [1.745, 4.586, 15.641], [10.303, 6.734, 19.996], [0.916, 10.457, 12.473], [2.333, 8.574, 15.696], [4.121, 7.666, 17.257], [9.075, 10.184, 15.531], [0.472, 3.032, 17.513], [9.839, 3.501, 16.939], [3.846, 8.581, 16.056], [8.992, 10.318, 12.812], [6.139, 9.884, 19.332], [4.254, 5.749, 15.421], [0.185, 6.295, 15.178], [0.456, 5.008, 15.488], [9.098, 0.298, 14.108]]}, "structure_after_r2SCAN": {"cell_angstrom": [10.5, 10.5, 29.0], "elements": "Si O O O O O O O O O Si Si O Si O O O O O Si O O Si Si Si O O Si O O O O O Si Si Si Si O O O Si O Si O O Si O Si O O O O O O O Si Si O O Si O Si Si O O Si O O O O O Si Hf Hf O Hf Hf O O O Hf O Hf O O O O O O O O O O O Hf Hf O O O O O O O O O O O Hf O O O Hf O Hf Hf O Hf O O Hf O Hf Hf O O Hf O O Hf O O Hf Hf O Hf O O O Hf O Hf O O Hf O B O O O B O O O O O O P O B P B B O O B O", "tags": "0100100000001111101000011001101000111101010101101010101100100110000111101112121222122222222111221122211212211212121112121222111221112121111212211111111111111111111111", "positions_angstrom": [[1.001, 0.464, 6.261], [0.609, 9.326, 10.058], [0.733, 9.462, 5.634], [10.414, 1.648, 5.919], [4.358, 9.856, 16.163], [9.079, 9.995, 8.598], [3.467, 5.588, 7.473], [7.79, 6.24, 5.273], [2.524, 7.428, 5.648], [0.857, 7.606, 7.586], [3.625, 1.691, 6.724], [9.263, 5.832, 5.855], [5.824, 6.25, 13.464], [4.787, 0.428, 12.045], [3.995, 3.604, 12.217], [7.303, 4.984, 12.21], [5.3, 9.351, 12.004], [1.061, 4.887, 7.822], [8.466, 0.647, 11.842], [0.24, 6.236, 8.215], [2.949, 3.075, 7.211], [9.174, 3.035, 7.952], [0.988, 7.881, 5.983], [8.649, 4.654, 11.436], [2.655, 3.73, 11.278], [4.939, 6.402, 5.324], [7.831, 2.153, 5.895], [9.013, 1.837, 10.936], [0.373, 6.368, 9.797], [4.55, 7.909, 7.405], [4.739, 1.109, 10.549], [6.599, 3.22, 7.952], [0.977, 0.293, 7.866], [2.572, 4.368, 8.085], [4.833, 2.881, 13.466], [0.016, 0.007, 9.127], [0.676, 6.162, 11.371], [7.258, 9.048, 10.421], [10.41, 6.859, 5.263], [5.592, 1.508, 12.953], [3.802, 6.824, 6.44], [7.758, 2.193, 10.0], [9.294, 2.764, 6.329], [8.254, 4.692, 9.835], [5.089, 1.95, 6.057], [5.691, 8.592, 10.591], [2.87, 3.978, 9.662], [7.906, 3.385, 8.93], [9.339, 3.2, 11.746], [3.947, 0.714, 7.958], [3.329, 0.433, 12.719], [9.305, 6.053, 7.48], [10.273, 1.325, 10.047], [6.349, 5.993, 7.435], [1.798, 5.054, 11.722], [1.883, 1.15, 12.732], [7.565, 9.588, 8.928], [6.233, 4.165, 5.498], [1.123, 7.613, 11.97], [6.339, 5.727, 5.828], [6.504, 0.295, 8.703], [4.94, 0.318, 9.141], [0.444, 9.046, 11.641], [2.498, 0.951, 5.813], [7.126, 8.416, 7.91], [6.422, 2.822, 6.365], [9.533, 4.225, 5.603], [9.73, 5.734, 11.938], [5.692, 7.138, 9.8], [1.849, 2.35, 11.615], [4.618, 9.301, 9.583], [5.906, 7.376, 8.14], [2.031, 2.744, 19.192], [9.237, 2.6, 19.392], [4.714, 7.913, 14.616], [8.948, 6.629, 23.046], [3.838, -0.034, 18.087], [1.944, 7.883, 21.462], [2.274, 9.3, 18.6], [1.948, -0.092, 21.657], [3.697, 9.295, 21.946], [5.447, 7.883, 21.464], [5.316, 6.857, 19.454], [0.2, 5.479, 23.47], [3.697, 2.672, 23.417], [8.947, 5.156, 21.66], [0.197, 7.919, 23.419], [5.446, 2.633, 21.46], [7.193, 2.671, 23.416], [7.197, 7.922, 23.421], [3.698, 0.232, 23.47], [3.115, 3.499, 17.51], [3.541, 3.935, 19.932], [3.938, 2.56, 14.765], [3.698, 4.044, 21.946], [0.197, 9.294, 21.948], [10.169, 8.282, 17.68], [1.707, 6.508, 17.373], [0.198, 2.671, 23.415], [7.196, 0.232, 23.475], [1.948, 2.634, 21.461], [5.02, 8.927, 19.174], [8.835, 0.782, 18.511], [3.698, 5.481, 23.473], [10.275, 0.063, 16.192], [8.946, 7.883, 21.464], [5.449, -0.092, 21.656], [2.258, 2.426, 15.807], [3.356, 6.647, 19.57], [5.446, 5.158, 21.657], [6.025, 3.899, 13.853], [7.197, 9.294, 21.95], [8.672, 3.017, 17.263], [1.949, 6.628, 23.044], [5.277, 3.238, 19.029], [3.874, 1.514, 19.282], [7.411, 1.32, 17.175], [8.946, -0.093, 21.661], [0.562, 1.318, 19.56], [5.448, 1.379, 23.044], [5.122, 5.18, 18.232], [8.947, 1.38, 23.046], [5.447, 6.629, 23.046], [7.196, 5.482, 23.47], [5.819, 2.43, 17.313], [0.412, -0.108, 18.231], [6.128, 0.168, 18.29], [0.198, 0.232, 23.471], [1.948, 1.381, 23.044], [7.289, 6.67, 19.196], [10.582, 9.127, 19.88], [1.582, 7.453, 19.308], [7.196, 4.045, 21.945], [0.279, 3.8, 19.793], [0.198, 4.045, 21.945], [7.342, 9.25, 19.806], [7.25, 3.382, 19.696], [7.784, -0.23, 15.932], [8.986, 7.67, 19.38], [1.95, 5.159, 21.654], [0.634, 7.637, 16.01], [3.693, 7.922, 23.416], [8.946, 2.633, 21.462], [3.443, 5.44, 16.996], [2.196, 0.938, 17.296], [6.383, 5.026, 13.187], [9.419, 9.01, 12.224], [1.419, 1.674, 14.176], [9.942, 3.991, 15.504], [4.922, 6.525, 14.442], [9.438, 8.477, 15.094], [1.818, 4.404, 15.47], [10.434, 6.436, 19.676], [0.95, 10.384, 12.372], [2.416, 8.431, 15.481], [4.215, 7.511, 17.04], [9.167, 9.946, 15.329], [0.527, 2.812, 17.268], [9.902, 3.268, 16.666], [3.921, 8.432, 15.848], [8.997, 10.228, 12.663], [6.243, 9.613, 19.127], [4.268, 5.639, 15.206], [0.28, 6.098, 14.924], [0.536, 4.811, 15.261], [9.117, 0.176, 13.966]]}, "run_times": ["melt and quench of 2 cells with the learned potential PET-MAD, 64 runs (166 atoms): 1,981 to 5,864 s each on 4 vCPUs (AMD EPYC, Intel Xeon).", "r²SCAN relaxation, 127 runs (166 atoms): 99 to 917 s each on 16 vCPUs (AMD EPYC, Intel Xeon).", "HSE06 single point, 4 runs (166 atoms): 399 to 1,049 s each on 16 vCPUs (AMD EPYC, Intel Xeon)."]}